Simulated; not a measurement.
{"formula": "Zr3Au4Zn4", "space_group": "Immm", "property": "electric field gradients and quadrupole couplings", "method": {"name": "r²SCAN", "program": "dft", "known_error": "These runs use's own PAW data, which differ from the ground state's."}, "notes": ["The gradients are for atoms at rest. Vzz is the tensor's principal value of largest size. A coupling is the size of eQVzz/h, for the isotope's tabulated quadrupole moment Q (Stone, IAEA, INDC(NDS)-0833, 2021). A site's number counts its element's sites in the structure's order.", "Spin–orbit coupling is left out, which can move the gradients at and beside Au. In our tests it moved some heavy elements' by next to nothing, and Bi's in Bi₂Se₃ by over half."], "caution": "Some of these results are doubtful; see the notes after them.", "structure": {"cell": {"a": 3.027, "b": 4.466, "c": 28.397}, "sites": [["Zr", "2a", 0, 0, 0], ["Zr", "4j", 0.5, 0, 0.36], ["Au", "4i", 0, 0, 0.4513], ["Au", "4j", 0.5, 0, 0.1852], ["Zn", "4i", 0, 0, 0.2644], ["Zn", "4j", 0.5, 0, 0.0935]], "relaxed_in": "r²SCAN", "starting_structure": "a calculated one from the Alexandria database"}, "values": {"sites": {"Zr1": {"Vzz_1e21_V_per_m2": 4.09, "asymmetry": 0.01, "isotope": "91Zr", "quadrupole_coupling_size_MHz": 17.4, "highest_NQR_line_MHz": 5.22}, "Zr2": {"Vzz_1e21_V_per_m2": -4.9, "asymmetry": 0.03, "isotope": "91Zr", "quadrupole_coupling_size_MHz": 20.9, "highest_NQR_line_MHz": 6.25}, "Au1": {"Vzz_1e21_V_per_m2": 29.3, "asymmetry": 0.23, "Vzz_axis": "along a", "isotope": "197Au", "quadrupole_coupling_size_MHz": 388, "highest_NQR_line_MHz": 196}, "Au2": {"Vzz_1e21_V_per_m2": 20.6, "asymmetry": 0.08, "Vzz_axis": "along a", "isotope": "197Au", "quadrupole_coupling_size_MHz": 273, "highest_NQR_line_MHz": 137}, "Zn1": {"Vzz_1e21_V_per_m2": 4.95, "asymmetry": 0.54, "isotope": "67Zn", "quadrupole_coupling_size_MHz": 14.6, "highest_NQR_line_MHz": 4.17}, "Zn2": {"Vzz_1e21_V_per_m2": 7.98, "asymmetry": 0.2, "isotope": "67Zn", "quadrupole_coupling_size_MHz": 23.5, "highest_NQR_line_MHz": 7.01}}}, "ground_state": {"method": "r²SCAN", "program": "dft", "energy_above_hull_meV_per_atom": 29, "magnetic_order": "none"}, "notes_on_the_results": {"notes": ["By Löwdin's projections in the DFT code, Au1's d orbitals hold 9.60 electrons, and dxy + dx²−y² − (dxz + dyz)/2 − dz² is −0.05, with z along the axis of Vzz; Au2's d orbitals hold 9.65 electrons, and dxy + dx²−y² − (dxz + dyz)/2 − dz² is −0.04, with z along the axis of Vzz. These counts move charge from anions to cations, so they compare only between sites with like neighbours, and to about 0.03 electron. A positive imbalance makes Vzz more positive, but uneven p orbitals, which aren't counted, often outweigh it.", "The gradient at Au1 and Au2 is less sure than the known error says. Those of linear gold(I) were 11 to 38% too small, and those of square-planar gold(III) up to 1.9 mm/s off, most of all where the measured one is near zero.", "At Zr1, Zr2, Zn1 and Zn2, a coarser mesh of k-points may change the gradient by up to a quarter, or by 0.04 × 10²¹ V/m² where it is small."]}, "run_times": {"this_property": ["r²SCAN single point with electric field gradients (11 atoms, 1,152 k-points): 88 s on 4 vCPUs (Intel Xeon).", "r²SCAN single point with electric field gradients on a coarser k-mesh as a check (11 atoms, 480 k-points): 59 s on 4 vCPUs (Intel Xeon).", "r²SCAN single point (11 atoms, 480 k-points): 61 s on 4 vCPUs (AMD EPYC).", "Together these used 14 vCPU-minutes."]}}